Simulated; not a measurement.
{"formula": "YbB6", "space_group": "Pm-3m", "property": "the elastic constants, and the bulk, shear and Young's moduli, in HSE06", "method": {"name": "small strains in HSE06, starting from the crystal as relaxed in HSE06", "program": "dft", "run_in": "HSE06", "as_run": ["The DFT code strained the relaxed crystal in HSE06. Its stresses are corrected for a coarse k-mesh by runs of r²SCAN. r²SCAN has next to no gap there, so that correction is rough."], "in_general": "The crystal is relaxed in HSE06, with D3 dispersion if its ground state is in HSE06+D3 or has layers, chains or molecules, and strained slightly along each independent direction, in its magnetic order. Each cell's atoms are relaxed on a coarse k-mesh, and r²SCAN's change of stress on a fine one corrects for that, except in magnetic, correlated or nearly gapless insulators. The moduli are Hill's means at 0 K. The DFT code relaxes the crystal and each strained cell's atoms, and gives the stresses. Our own scripts combine them and fit the constants."}, "caution": "Some of these results are doubtful; see the notes after them.", "structure": {"cell": {"a": 4.131}, "sites": [["Yb", "1a", 0, 0, 0], ["B", "6f", 0.2021, 0.5, 0.5]], "relaxed_in": "HSE06", "starting_structure": "a calculated one from the Materials Project"}, "values": {"bulk_modulus_in_HSE06_in_GPa": 156, "shear_modulus_in_HSE06_in_GPa": 96, "Young's_modulus_in_HSE06_in_GPa": 238}, "notes_on_the_results": {"notes": ["The DFT code strained the relaxed crystal in HSE06. Its stresses are corrected for a coarse k-mesh by runs of r²SCAN. r²SCAN has next to no gap there, so that correction is rough.", "Elastic constants in GPa (atoms relaxed under strains of about 2%): C₁₁ = 458, C₁₂ = 4.4, C₄₄ = 48.7.", "A polycrystal, by Hill's mean: bulk modulus 156 GPa, shear modulus 95.5 GPa, Young's modulus 238 GPa, Poisson's ratio 0.25. The crystal is so anisotropic that the mean is only a rough guide, since Reuss's and Voigt's bounds put the shear modulus between 71.1 and 120 GPa.", "With 500 k-points on the coarse mesh in place of 256, the bulk and shear moduli are 155 and 95.6 GPa, and single strains' stiffnesses move by up to 1%.", "Held at the hybrid's lattice and not its own, and with its atoms relaxed, r²SCAN gives a bulk modulus of 153 GPa and a shear modulus of 88.0 GPa."], "on_the_method": {"caveats": ["With 500 k-points on the coarse mesh in place of 256, the bulk and shear moduli are 155 and 95.6 GPa, and single strains' stiffnesses move by up to 1%."]}}, "run_times": {"this_calculation": ["r²SCAN relaxation in a fixed cell for the elastic constants, 3 runs (7 atoms, 16×16×16 k-mesh): from 7 s (3 steps) to 60 s (5 steps) on 16 vCPUs, summing to 1.7 min.", "HSE06 relaxation in a fixed cell for the elastic constants, 2 runs (7 atoms, 256 k-points, 4 steps): 47 s to 2.0 min each on 16 vCPUs (AMD EPYC).", "r²SCAN single point for the elastic constants, 4 runs (7 atoms): from 5 s (500 k-points) to 9 s (256 k-points) on 4 vCPUs, summing to 30 s.", "r²SCAN single point for the elastic constants, 2 runs (7 atoms, 16×16×16 k-mesh): 23 s each on 16 vCPUs (Intel Xeon).", "HSE06 single point for the elastic constants, 2 runs (7 atoms, 500 k-points): 33 to 80 s each on 16 vCPUs.", "Together these used 1.9 vCPU-hours."]}}